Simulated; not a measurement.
{"title": "First ligand exchange, on hydroxylated bixbyite In₂O₃(111), with 3.4 bridging OH per nm²: InMe₂Cl monomer binds at O–H and loses Me as CH₄", "sort": "first ligand exchange", "process": "Steps of this sort occur in a precursor's half-cycle of atomic layer deposition. These molecules and this surface are one of many combinations that were calculated for comparison, and need not be a working process.", "equation": "O–H* + InMe₂Cl → O–InMeCl* + CH₄", "notation": "A star marks what is bound to the surface. Me is methyl. InMe₂Cl arrives as a monomer. Such compounds can form dimers or chains, and the energies leave out what it takes to part those.", "surface": "hydroxylated bixbyite In₂O₃(111), with 3.4 bridging OH per nm²", "molecules": ["InMe₂Cl, chlorodimethylindium", "CH₄, methane"], "series": [{"series": "on several surfaces: InMe₂Cl monomer binds at X–H and loses Me as CH₄", "what_changes": "the surface", "here": "hydroxylated bixbyite In₂O₃(111), with 3.4 bridging OH per nm²"}, {"series": "on hydroxylated bixbyite In₂O₃(111), with 3.4 bridging OH per nm²: a precursor of In binds at O–H and loses Me as CH₄", "what_changes": "the rest of the precursor", "here": "InMe₂Cl monomer"}], "method": {"slab": "The slab was cut from the bulk crystal, with 3 trilayers, of which the lowest is held. Water was split on it, at places that were sought with the learned potential PET-MAD and ranked in r²SCAN+rVV10. Its back has the same ending, which is held too. The cell has r²SCAN+rVV10's own lattice constants. For this record DFT relaxed all but the 49 held atoms of the slab's 138 (In₄₈H₁₂O₇₈), in a periodic cell of 14.32 by 14.32 Å at 120° (1.78 nm²) that is 27.5 Å high.", "dft": "Plane-wave PAW DFT in our DFT code, with a cutoff of 540 eV (around which the plane waves fade out), the Γ point alone, Gaussian smearing of 0.01 eV and a dipole correction. Each gas is one molecule in a box, at the same cutoff. Structures were converged on r²SCAN+rVV10's own forces, to 0.03 eV/Å unless a doubt says otherwise, by our optimiser, in which a learned potential only chooses the next point. Each energy is then a single point with a search for lower electronic states, magnetic ones included. The values in HSE06-D3(BJ), rev-vdW-DF2, RPBE and ωB97M-V are such single points on r²SCAN+rVV10's structures, and not those methods' own minima or saddles. RPBE has no dispersion term, so can put a state that dispersion binds, as it does a large adsorbed molecule, far too high.", "search": "Paths were searched with the potential PET-MAD (PET-MAD-S 1.6, learned from r²SCAN without spin), with D3(BJ) added. From 28 choices of reacting atoms it relaxed 198 poses with the bonds half made, tried to climb from 32 of them to saddles, and drove the bonds from 20 other starts, and found 35 paths, repeats included. The choices were of these sorts: at an OH bonded to two In, with that group's own hydrogen; at an OH bonded to three In, with that group's own hydrogen; at an OH bonded to three In, with the proton of a neighbour, an OH bonded to three In; at an OH bonded to three In, with the proton of a neighbour, an OH bonded to two In; at an OH bonded to two In, with the proton of a neighbour, an OH bonded to three In; at an O atom bonded to three In, with the proton of a neighbour, an OH bonded to two In; at an OH bonded to two In, with that group's own hydrogen, from a start that also touches an O atom bonded to four In; at an OH bonded to three In, with that group's own hydrogen, from a start that also touches an OH bonded to three In; and 2 more. A second learned potential made 186 further searches for saddles and relaxed 200 poses of the adsorbed gas. The path that is given began as the second potential's proposal. 9 of the lowest paths were then tried in DFT. The record gives one that runs downhill from the gas if there is one, and otherwise the lowest, preferring those without side reactions. Each saddle has a negative curvature in DFT, and was followed down on both sides. A lower path, or another reaction altogether, may exist. Any barrier between the gas and the path's start wasn't searched for in DFT.", "zero_point_terms": "They are harmonic, from the vibrations of 18 atoms at and around the reacting bonds, with all the others held. Each is for r²SCAN+rVV10's own states, and needn't suit a method whose value is between others.", "warnings": "The optimiser's points go through the program's interface for dynamics, which can warn of a trajectory's energy whenever the search jumps to an unrelated structure. A real change of electronic state at a given structure shows against its single point, and is then listed as a doubt."}, "known_errors": ["This sort of step missed our check against measurements. Against 4 measured apparent activation energies, of silanes with silica's OH and of water with Al–CH₃, with zero-point terms added, r²SCAN+rVV10 was off by 0.27 eV on average (31% of their mean size), and too low in 2. On the same structures the error was 0.26 eV (30%) in HSE06-D3(BJ), 0.28 eV (33%) in rev-vdW-DF2, 0.48 eV (56%) in RPBE. Of 5 differences over 0.3 eV between those cases, r²SCAN+rVV10 had the right sign in 3, and was off by 0.45 eV (55%) on average. One reference was measured in supercritical CO₂, and one is our slope through two measured rates. No barrier of a metal precursor, or on a nitride, was checked. As a rough test of energies, one molecule's ligand exchanges in r²SCAN+rVV10 released this share of a whole cycle's measured heat, which includes the film's condensation: 72% for Al₂O₃.", "In 97 random steps of this kind, searched with one potential, a second search with twice the tries found a path more than 0.1 eV lower, or one with no barrier, in 16, where barriers averaged 0.9 eV. Three slower ones hadn't ended, and neither search can find a mechanism that wasn't among its routes.", "On our structures, mostly of non-metals, VASP's single points repeated 133 of r²SCAN+rVV10's barriers to 0.008 eV on average (1% of their mean size), and 159 reaction energies to 0.012 eV (1%). A finer k-mesh moved such values by under 0.01 eV on average (under 1%), and by 0.17 eV at most.", "Energies are electronic ones, extrapolated to no smearing, with no zero-point, thermal or entropy terms and no spin–orbit coupling. They hold for this slab and coverage, and the slab's size wasn't varied for this case."], "doubts": ["Some of these results are doubtful; see the notes after them."], "reacting_bonds": {"site_and_mechanism": "at an OH bonded to three In, with the proton of a neighbour, an OH bonded to two In", "bonds_to_form": ["H138–C140", "In139–O128"], "bonds_to_break": ["O130–H138", "In139–C140"], "pairs_that_the_search_drew_together": ["H134–O130"], "bonds_free_to_break_or_stay": ["O128–H134"]}, "outcome": "Two saddles were found on the path.", "values": [{"quantity": "barrier", "definition": "The energy of saddle 2 less that of the adsorbed complex. It's the path's largest rise from a minimum to a later saddle. The path itself starts 0.95 eV above the latter, and no barrier between those two was calculated.", "eV": {"r²SCAN+rVV10": 1.42, "HSE06-D3(BJ)": 1.46, "rev-vdW-DF2": 1.21, "RPBE": 0.95, "ωB97M-V": 1.7}, "agreement": "The slab's 4 methods with dispersion span 0.49 eV, or 35% of r²SCAN+rVV10's value.", "zero_point_term_to_add_eV": {"r²SCAN+rVV10": -0.14}}, {"quantity": "saddle's energy from the gas", "definition": "The energy of saddle 2 less that of the reactants apart. It's negative where the saddle lies below the gas's level.", "eV": {"r²SCAN+rVV10": -0.77, "HSE06-D3(BJ)": -0.78, "rev-vdW-DF2": -0.55, "RPBE": 0.39, "ωB97M-V": -0.51}, "agreement": "The slab's 4 methods with dispersion agree on the sign, and span 0.27 eV, or 35% of r²SCAN+rVV10's value. RPBE, without dispersion, has the opposite sign to r²SCAN+rVV10.", "zero_point_term_to_add_eV": {"r²SCAN+rVV10": -0.07}}, {"quantity": "reverse barrier", "definition": "The energy of saddle 2 less that of the path's end. It's the largest such rise on the way back from the path's end.", "eV": {"r²SCAN+rVV10": 1.54, "HSE06-D3(BJ)": 1.58, "rev-vdW-DF2": 1.48, "RPBE": 1.73, "ωB97M-V": 1.7}, "agreement": "The slab's 4 methods with dispersion span 0.22 eV, or 14% of r²SCAN+rVV10's value.", "zero_point_term_to_add_eV": {"r²SCAN+rVV10": -0.12}}, {"quantity": "adsorption energy", "definition": "The energy of the adsorbed complex less that of the reactants apart. It's negative where the gas binds, before it reacts. Only places near the reacting sites were searched.", "eV": {"r²SCAN+rVV10": -2.19, "HSE06-D3(BJ)": -2.25, "rev-vdW-DF2": -1.75, "RPBE": -0.56, "ωB97M-V": -2.21}, "agreement": "The slab's 4 methods with dispersion agree on the sign, and span 0.50 eV, or 23% of r²SCAN+rVV10's value. RPBE, without dispersion, has the same sign as r²SCAN+rVV10.", "zero_point_term_to_add_eV": {"r²SCAN+rVV10": 0.07}}, {"quantity": "reaction energy", "definition": "The energy of the products apart less that of the reactants apart. It's negative where the step releases energy. The surface after was relaxed from this path's end, and may not be in its lowest form.", "eV": {"r²SCAN+rVV10": -2.19, "HSE06-D3(BJ)": -2.25, "rev-vdW-DF2": -1.95, "RPBE": -1.41, "ωB97M-V": -2.09}, "agreement": "The slab's 4 methods with dispersion agree on the sign, and span 0.30 eV, or 14% of r²SCAN+rVV10's value. RPBE, without dispersion, has the same sign as r²SCAN+rVV10.", "zero_point_term_to_add_eV": {"r²SCAN+rVV10": 0.02}}, {"quantity": "reaction energy before anything leaves", "definition": "The energy of the path's end less that of the reactants apart.", "eV": {"r²SCAN+rVV10": -2.31, "HSE06-D3(BJ)": -2.37, "rev-vdW-DF2": -2.03, "RPBE": -1.33, "ωB97M-V": -2.21}, "agreement": "The slab's 4 methods with dispersion agree on the sign, and span 0.34 eV, or 15% of r²SCAN+rVV10's value. RPBE, without dispersion, has the same sign as r²SCAN+rVV10.", "zero_point_term_to_add_eV": {"r²SCAN+rVV10": 0.05}}, {"quantity": "desorption energy of what leaves", "definition": "The energy of the products apart less that of the path's end. It includes the surface's relaxation afterwards, and no barrier to it was searched for.", "eV": {"r²SCAN+rVV10": 0.12, "HSE06-D3(BJ)": 0.12, "rev-vdW-DF2": 0.08, "RPBE": -0.07, "ωB97M-V": 0.12}, "agreement": "The slab's 4 methods with dispersion agree on the sign, and span 0.04 eV, or 33% of r²SCAN+rVV10's value. RPBE, without dispersion, has the opposite sign to r²SCAN+rVV10.", "zero_point_term_to_add_eV": {"r²SCAN+rVV10": -0.03}}], "rate_constants": {"about": "log₁₀ of rates in s⁻¹ over one saddle at one site, by harmonic transition-state theory. Each takes its method's energies, and r²SCAN+rVV10's quantum vibrations of the atoms that the zero-point terms cover, with those under 50 cm⁻¹ raised to that. The spread is that of the methods with dispersion. It isn't the whole error, since tunnelling, other paths, anharmonic motion and the other atoms' entropy are left out. None is given where a barrier is too low for the theory, or from a molecule that the method binds by under 3kT. They haven't been checked against measurements, and aren't rates of growth or etching.", "tables": [{"of": "From the gas over saddle 2. It's for a free site and an ideal gas at 1 Torr, and holds while adsorbed molecules mostly desorb again. None is given where they would mostly fill the site.", "rates": [{"celsius": 400, "log10_per_second": {"r²SCAN+rVV10": null, "HSE06-D3(BJ)": null, "rev-vdW-DF2": 4.5, "RPBE": -2.5, "ωB97M-V": null}}]}, {"of": "From the adsorbed complex over saddle 2. The molecule can desorb instead, so this doesn't rank gases by how readily they react.", "rates": [{"celsius": 100, "log10_per_second": {"r²SCAN+rVV10": -3.3, "HSE06-D3(BJ)": -3.8, "rev-vdW-DF2": -0.4, "RPBE": 3.1, "ωB97M-V": -7.1}, "spread_in_decades": 6.7}, {"celsius": 200, "log10_per_second": {"r²SCAN+rVV10": 0.4, "HSE06-D3(BJ)": 0.0, "rev-vdW-DF2": 2.7, "RPBE": 5.5, "ωB97M-V": -2.5}, "spread_in_decades": 5.2}, {"celsius": 300, "log10_per_second": {"r²SCAN+rVV10": 2.9, "HSE06-D3(BJ)": 2.5, "rev-vdW-DF2": 4.8, "RPBE": 7.0, "ωB97M-V": 0.4}, "spread_in_decades": 4.4}, {"celsius": 400, "log10_per_second": {"r²SCAN+rVV10": 4.6, "HSE06-D3(BJ)": 4.3, "rev-vdW-DF2": 6.2, "RPBE": 8.1, "ωB97M-V": 2.5}, "spread_in_decades": 3.7}]}]}, "notes": ["Where two minima follow each other on the path, the saddle between them wasn't located. They can differ in conformation or in bonding.", "A separate search over sites and conformers found no product of this equation alone that lies more than 0.05 eV below this path's."], "states": {"about": "All of these are r²SCAN+rVV10's, unless a key names another method. An atom's number is its place in the cell, and a bonded neighbour is any atom within about 1.3 times the sum of the covalent radii, which at a saddle can be a mere contact. Energies count from the surface before the step, with any arriving gas far away. An imaginary wavenumber is from DFT's curvature along a direction that the optimiser's model gave, so its size is a lower limit. Stiff vibrations are the harmonic ones above 1300 cm⁻¹, of the atoms around the reacting bonds alone. A slab's gap and edges are those of the whole thin slab at its k-points, surface states and underside included, so they aren't the material's own. Where a molecule has no bound empty level, its LUMO is a state of its box. The dipole is the whole cell's, and is positive where its positive end is on top.", "in_order": [{"state": "the surface before the step", "is": "a minimum", "lengths_Å": {"O130–H138": 0.96, "H134–O130": 3.69, "O128–H134": 0.96}, "stiff_vibrations_per_cm": [3813, 3833], "bonded_neighbours_Å": {"O128": "H134 0.96, In108 2.28, In115 2.31, In105 2.43", "O130": "H138 0.96, In115 2.25, In109 2.29", "H134": "O128 0.96", "H138": "O130 0.96"}, "bader_charges_e": {"O128": -1.26, "O130": -1.25, "H134": 0.57, "H138": 0.55}, "gap_eV": {"r²SCAN+rVV10": 1.77, "HSE06-D3(BJ)": 2.74}, "band_edges_from_the_vacuum_eV": {"r²SCAN+rVV10": {"highest_filled": -5.77, "lowest_empty": -4.0}, "HSE06-D3(BJ)": {"highest_filled": -6.43, "lowest_empty": -3.69}}, "dipole_e_Å": 0.02}, {"state": "the arriving gas", "is": "a molecule of InC₂H₆Cl", "lengths_Å": {"In139–C140": 2.14}, "bonded_neighbours_Å": {"In139": "C140 2.14, C144 2.14, Cl148 2.38", "C140": "H143 1.09, H141 1.09, H142 1.09, In139 2.14"}, "bader_charges_e": {"In139": 1.31, "C140": -0.36}, "homo_lumo_gap_eV": {"r²SCAN+rVV10": 4.94, "HSE06-D3(BJ)": 5.61}}, {"state": "the adsorbed complex", "is": "a minimum off the path, the lowest that was found with the gas whole, which may lie at another site", "energy_eV": -2.19, "lengths_Å": {"In139–C140": 2.16, "In139–O119": 2.16, "Cl148–In104": 2.67}, "bonded_neighbours_Å": {"In104": "O99 2.09, O101 2.18, O96 2.22, O80 2.24, O119 2.24, Cl148 2.67", "O119": "In139 2.16, In105 2.20, In110 2.22, In104 2.24", "In139": "C140 2.16, C144 2.16, O119 2.16, Cl148 2.60", "C140": "H143 1.09, H142 1.09, H141 1.09, In139 2.16", "Cl148": "In139 2.60, In104 2.67"}, "bader_charges_e": {"In104": 1.92, "O119": -1.28, "In139": 1.42, "C140": -0.39, "Cl148": -0.69, "sum over the atoms from the gas": -0.03}, "gap_eV": {"r²SCAN+rVV10": 1.76, "HSE06-D3(BJ)": 2.73}, "dipole_e_Å": -0.18, "other_bonds_since_the_reactants": "In104–Cl148 and O119–In139 formed"}, {"state": "the path's start", "is": "a minimum", "energy_eV": -1.24, "lengths_Å": {"H138–C140": 3.64, "In139–O128": 2.29, "O130–H138": 0.96, "In139–C140": 2.15, "H134–O130": 1.51, "O128–H134": 1.03}, "other_bonds_since_the_reactants": "In109–O130 and In115–O128 parted"}, {"state": "saddle 1", "is": "a saddle", "energy_eV": -1.04, "lengths_Å": {"H138–C140": 2.59, "In139–O128": 2.21, "O130–H138": 0.97, "In139–C140": 2.17, "H134–O130": 1.02, "O128–H134": 1.59}, "angles_deg": {"O130–H138–C140": 108, "In139–C140–H138": 96, "C140–In139–O128": 104, "H134–O128–In139": 87}, "imaginary_wavenumber_per_cm": 39, "bonded_neighbours_Å": {"O128": "In139 2.21, In108 2.22, In105 2.25", "O130": "H138 0.97, H134 1.02, In115 2.22", "H134": "O130 1.02", "H138": "O130 0.97", "In139": "C144 2.16, C140 2.17, O128 2.21, Cl148 2.53", "C140": "H143 1.09, H142 1.09, H141 1.09, In139 2.17"}, "bader_charges_e": {"O128": -1.31, "O130": -1.23, "H134": 0.63, "H138": 0.6, "In139": 1.41, "C140": -0.37}, "gap_eV": {"r²SCAN+rVV10": 1.58, "HSE06-D3(BJ)": 2.37}, "dipole_e_Å": -0.76, "other_bonds_since_the_reactants": "In109–O130 and In115–O128 parted"}, {"state": "intermediate 1", "is": "a minimum", "energy_eV": -1.27, "lengths_Å": {"H138–C140": 3.38, "In139–O128": 2.18, "O130–H138": 0.98, "In139–C140": 2.19, "H134–O130": 0.97, "O128–H134": 2.98}, "other_bonds_since_the_reactants": "In109–O130 parted"}, {"state": "intermediate 2", "is": "a minimum", "energy_eV": -1.31, "lengths_Å": {"H138–C140": 2.2, "In139–O128": 2.18, "O130–H138": 0.97, "In139–C140": 2.18, "H134–O130": 0.97, "O128–H134": 3.43}, "other_bonds_since_the_reactants": "In109–O130 parted"}, {"state": "saddle 2", "is": "a saddle", "energy_eV": -0.77, "lengths_Å": {"H138–C140": 1.36, "In139–O128": 2.08, "O130–H138": 1.29, "In139–C140": 2.39, "H134–O130": 0.96, "O128–H134": 3.21}, "angles_deg": {"O130–H138–C140": 163, "In139–C140–H138": 67, "C140–In139–O128": 107, "H134–O128–In139": 68}, "imaginary_wavenumber_per_cm": 1086, "bonded_neighbours_Å": {"O128": "In139 2.08, In108 2.19, In115 2.27, In105 2.32", "O130": "H134 0.96, In115 2.21", "H134": "O130 0.96", "H138": "C140 1.36", "In139": "O128 2.08, C144 2.14, C140 2.39, Cl148 2.45", "C140": "H141 1.09, H143 1.09, H142 1.10, H138 1.36, In139 2.39"}, "bader_charges_e": {"O128": -1.3, "O130": -1.21, "H134": 0.55, "H138": 0.43, "In139": 1.52, "C140": -0.46}, "gap_eV": {"r²SCAN+rVV10": 1.77, "HSE06-D3(BJ)": 2.74}, "dipole_e_Å": -0.43, "other_bonds_since_the_reactants": "In109–O130 parted"}, {"state": "the path's end", "is": "a minimum", "energy_eV": -2.31, "lengths_Å": {"H138–C140": 1.09, "In139–O128": 2.08, "O130–H138": 2.83, "In139–C140": 3.57, "H134–O130": 0.96, "O128–H134": 3.46}, "bonded_neighbours_Å": {"O128": "In139 2.08, In108 2.17, In105 2.22, In115 2.32", "O130": "H134 0.96, In139 2.14, In115 2.20", "H134": "O130 0.96", "H138": "C140 1.09", "In139": "O128 2.08, O130 2.14, C144 2.13, Cl148 2.42", "C140": "H143 1.09, H141 1.09, H142 1.09, H138 1.09"}, "bader_charges_e": {"O128": -1.3, "O130": -1.24, "H134": 0.58, "H138": -0.01, "In139": 1.59, "C140": 0.0}, "gap_eV": {"r²SCAN+rVV10": 1.74, "HSE06-D3(BJ)": 2.72}, "dipole_e_Å": -0.48, "other_bonds_since_the_reactants": "O130–In139 formed, and In109–O130 parted"}, {"state": "the surface after the step", "is": "a minimum", "lengths_Å": {"In139–O128": 2.08, "H134–O130": 0.97, "O128–H134": 3.44}, "stiff_vibrations_per_cm": [1449, 1455, 3045, 3141, 3153, 3782], "bonded_neighbours_Å": {"O128": "In139 2.08, In108 2.17, In105 2.22, In115 2.32", "O130": "H134 0.97, In139 2.14, In115 2.20", "H134": "O130 0.97", "In139": "O128 2.08, O130 2.14, C144 2.13, Cl148 2.42"}, "bader_charges_e": {"O128": -1.3, "O130": -1.24, "H134": 0.58, "In139": 1.58}, "gap_eV": {"r²SCAN+rVV10": 1.74, "HSE06-D3(BJ)": 2.72}, "band_edges_from_the_vacuum_eV": {"r²SCAN+rVV10": {"highest_filled": -6.29, "lowest_empty": -4.54}, "HSE06-D3(BJ)": {"highest_filled": -6.97, "lowest_empty": -4.26}}, "dipole_e_Å": -0.54, "other_bonds_since_the_reactants": "O130–In139 formed, and In109–O130 parted"}, {"state": "the leaving gas", "is": "a molecule of CH₄", "lengths_Å": {"H138–C140": 1.09}, "bonded_neighbours_Å": {"H138": "C140 1.09", "C140": "H143 1.09, H138 1.09, H141 1.09, H142 1.09"}, "bader_charges_e": {"H138": 0.0, "C140": 0.02}, "homo_lumo_gap_eV": {"r²SCAN+rVV10": 9.74, "HSE06-D3(BJ)": 10.18}}]}, "structures": {"about": "Positions in Å of the reacting groups and the atoms that hold them, with the vacuum along +z. The slab is periodic in its plane, so two bonded atoms may be printed a cell apart. The minima and saddles are r²SCAN+rVV10's.", "the path's start": "In105 5.41 9.40 14.10; In108 7.19 12.33 14.27; In115 3.71 12.69 14.31; O128 5.92 11.00 15.53; O130 3.71 11.99 16.25; H134 5.08 11.41 15.97; H138 3.78 12.72 16.88; In139 6.62 9.94 17.44; C140 4.64 9.38 18.06; H141 4.08 10.27 18.34; H142 4.70 8.69 18.90; H143 4.14 8.90 17.22; C144 8.56 9.16 17.97; H145 9.39 9.71 17.52; H146 8.63 9.30 19.05; H147 8.63 8.10 17.75; Cl148 7.29 12.39 17.94", "saddle 1": "In105 5.41 9.46 14.17; In108 7.16 12.34 14.31; In115 3.76 12.67 14.24; O128 5.72 11.21 15.56; O130 3.29 11.73 16.19; H134 4.26 11.41 16.16; H138 3.23 12.29 16.98; In139 6.39 10.79 17.62; C140 4.65 11.19 18.85; H141 4.38 12.25 18.79; H142 4.92 10.98 19.88; H143 3.79 10.57 18.59; C144 7.92 9.29 17.90; H145 8.90 9.70 17.64; H146 7.93 9.03 18.96; H147 7.70 8.40 17.31; Cl148 7.77 12.89 17.92", "saddle 2": "In105 5.37 9.47 14.13; In108 7.16 12.38 14.23; In115 3.79 12.58 14.41; O128 5.52 11.44 15.34; O130 2.69 11.97 16.23; H134 2.49 11.03 16.32; H138 3.44 12.33 17.21; In139 5.41 11.26 17.41; C140 4.03 13.05 18.20; H141 4.15 14.00 17.67; H142 4.82 13.01 18.96; H143 3.10 13.06 18.76; C144 4.96 9.29 18.14; H145 5.86 8.85 18.54; H146 4.20 9.34 18.92; H147 4.60 8.69 17.30; Cl148 7.49 12.39 18.04", "the path's end": "In105 5.39 9.45 14.11; In108 7.16 12.37 14.22; In115 3.81 12.59 14.40; O128 5.56 11.34 15.27; O130 3.20 12.16 16.47; H134 3.00 13.01 16.88; H138 2.40 11.94 19.18; In139 4.96 11.23 17.25; C140 2.96 12.52 19.92; H141 3.40 13.40 19.44; H142 3.75 11.91 20.35; H143 2.28 12.84 20.70; C144 4.70 9.33 18.21; H145 5.60 9.08 18.75; H146 3.85 9.38 18.89; H147 4.52 8.60 17.42; Cl148 6.36 12.99 18.15"}, "notes_on_the_results": {"doubts": ["The path's start lies 0.95 eV above the adsorbed complex. No path up to it was converged, so a higher saddle may lie there. Or a much easier way may start from that complex."]}, "run_times": ["search for the step's paths with the learned potential PET-MAD and D3(BJ) (148 atoms): 6,392 s on 16 vCPUs (AMD EPYC).", "first guesses at the step's saddles with the learned potential PET-MAD and D3(BJ) (148 atoms): 876 s on 16 vCPUs (AMD EPYC).", "searches for saddles and their ends with a learned potential, and not DFT, 3 runs (148 atoms): 36 to 216 s each on one shared H100.", "turning groups about their bonds, with no energies: 3 s on 4 vCPUs (AMD EPYC).", "relaxations with a learned potential, and not DFT, 2 runs (143 to 148 atoms): 16 to 33 s each on one shared H100.", "checks of the proposed structures with the learned potential PET-MAD and D3(BJ), 2 runs (148 atoms): 59 to 343 s each on 8 vCPUs (AMD EPYC).", "r²SCAN+rVV10 relaxation in our DFT code, with the learned potential PET-MAD choosing the steps, 9 runs (138 to 148 atoms): 55 to 113 s each on 16 vCPUs (AMD EPYC, Intel Xeon).", "r²SCAN+rVV10 single point in our DFT code, with a search for lower electronic states, 15 runs (138 to 148 atoms): 74 to 274 s each on 16 vCPUs (AMD EPYC, Intel Xeon).", "r²SCAN+rVV10 relaxation of a molecule in our DFT code, with the learned potential PET-MAD choosing the steps, 3 runs (5 to 10 atoms): 16 to 33 s each on 8 vCPUs (AMD EPYC).", "r²SCAN+rVV10 single point of a molecule in our DFT code, with a search for lower electronic states, 3 runs (5 to 10 atoms): 21 to 33 s each on 8 vCPUs (AMD EPYC).", "r²SCAN+rVV10 search for saddles and their ends in our DFT code, with the learned potential PET-MAD choosing the steps, 3 runs (148 atoms): 845 to 1,865 s each on 16 vCPUs (AMD EPYC).", "search for the lowest product with the learned potential PET-MAD and D3(BJ) (148 atoms): 334 s on 16 vCPUs (AMD EPYC).", "rev-vdW-DF2 single point of a molecule in our DFT code, with a search for lower electronic states, 2 runs (5 to 10 atoms): 19 to 32 s each on 8 vCPUs (AMD EPYC).", "RPBE single point of a molecule in our DFT code, with a search for lower electronic states, 2 runs (5 to 10 atoms): 10 to 21 s each on 8 vCPUs (AMD EPYC).", "HSE06-D3(BJ) single point of a molecule in our DFT code, with a search for lower electronic states, 2 runs (5 to 10 atoms): 17 to 38 s each on 8 vCPUs (AMD EPYC).", "ωB97M-V single point of a molecule in our DFT code, with a search for lower electronic states, 2 runs (5 to 10 atoms): 50 to 111 s each on 8 vCPUs (AMD EPYC).", "rev-vdW-DF2 single point in our DFT code, with a search for lower electronic states (138 atoms): 68 s on 16 vCPUs (AMD EPYC).", "RPBE single point in our DFT code, with a search for lower electronic states (138 atoms): 53 s on 16 vCPUs (AMD EPYC).", "HSE06-D3(BJ) single point in our DFT code, with a search for lower electronic states (138 atoms): 20 s on one H200.", "ωB97M-V single point in our DFT code, with a search for lower electronic states (138 atoms): 40 s on one H200.", "rev-vdW-DF2 single points on 5 structures in our DFT code, with a search for lower electronic states (148 atoms): 822 s on 16 vCPUs (Intel Xeon).", "RPBE single points on 5 structures in our DFT code, with a search for lower electronic states (148 atoms): 369 s on 16 vCPUs (AMD EPYC).", "HSE06-D3(BJ) single points on 5 structures in our DFT code, with a search for lower electronic states (148 atoms): 100 s on one H100.", "ωB97M-V single points on 5 structures in our DFT code, with a search for lower electronic states (148 atoms): 204 s on one H100.", "r²SCAN+rVV10 force constants by finite differences in our DFT code, 6 runs (138 to 148 atoms): 649 to 3,036 s each on 16 vCPUs (AMD EPYC, Intel Xeon).", "r²SCAN+rVV10 force constants by finite differences in our DFT code, 2 runs (5 to 10 atoms): 90 to 280 s each on 8 vCPUs (AMD EPYC)."]}